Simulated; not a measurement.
{"material": "amorphous As₆Se₉₄", "family": "selector and phase-change alloys", "design": {"base": "Se", "second": "As", "second_percent": 6, "third": null, "third_percent": 0, "fourth": null, "fourth_percent": 0}, "nominal_atomic_percent": {"As": 6.0, "Se": 94.0}, "method": "A learned potential (a NEP) cooled 6 melts of about 100 atoms (starting temperature 1200 K) at 0.7 K/ps, under 0.3 GPa, and another, PET-MAD, annealed them. r²SCAN+rVV10 then relaxed each glass's atoms and volume at 0 K. The melts were cooled under a load, which was chosen to bring six trial glasses near their measured densities. So fast a quench leaves more disorder than a real glass has, and the composition may really crystallise or unmix. VASP then calculated the cells in r²SCAN+rVV10 at one k-point, without spin. A learned potential proposes how the ions follow a strain or a field, and directions in which it slides are pinned. That can leave one cell's modulus a fifth too high. The moduli are Voigt's averages, an upper bound. Neighbours are counted within 0.4 Å of the sum of their covalent radii but not across four-membered rings, and their means are over the atoms. The mean bond length averages each kind of bond's median. The formation energy is from the elements' crystals and molecules, with no correction. The electrons' responses are plain r²SCAN's. The spectrum is of independent electrons on a finer mesh, with the empty bands raised by HSE06's shift. Tauc's line is fitted where α is 100,000 to 400,000 per cm. The index is at 1550 nm, from that spectrum alone. The index leaves out the defects' absorption, below the Tauc gap or under 0.25 eV in r²SCAN. A nearly gapless cell's index can be a fifth from the others'.", "check_against_measurements": {"summary": "Against measurements on chalcogenide films and glasses, this method's mean error, and its root-mean-square error in a change, were: density 3% low and 4% (32 cases, and 1 with no value); Young's modulus 14% low and 20% (32 cases); index 7% high and 11% (18 cases); dielectric constant κ 4% high and 24% (8 cases, and 2 with no value); Tauc gap 22% low and 29% (27 cases). Over amorphous materials of all sorts, they were 1% high and 2% for 50 bond lengths, and 1% high and 13% for 53 coordination numbers. Between like materials the Tauc gap did no better than predicting no change. There were too few cases to judge dielectric constant κ. No formation energy or thermal conductivity was compared.", "properties": {"density": {"bar": "met", "least_change_taken_as_resolved": "10%"}, "Young's modulus": {"bar": "missed, with an error in a change of 20%, against a bar of 13% and 44% for predicting no change", "least_change_taken_as_resolved": "22%"}, "refractive index": {"bar": "missed, with an error in a change of 11%, against a bar of 3.5% and 22% for predicting no change", "least_change_taken_as_resolved": "13%"}, "mean bond length": {"bar": "missed, with an error in a change of 2.7% among films, against a bar of 2% and 22% for predicting no change", "least_change_taken_as_resolved": "4%"}, "mean coordination number": {"bar": "missed, with an error in a change of 13% (15% among films), against a bar of 10% and 69% for predicting no change", "least_change_taken_as_resolved": "17%"}}, "failed": {"Tauc gap, between like materials": "an error in a change of 29%, against a bar of 9% and 24% for predicting no change"}}, "remarks": ["Tauc's line is fitted to the cells' mean r²SCAN spectrum of independent electrons, raised by that much, where α is 100,000 to 400,000 cm⁻¹."], "density_g_per_cm3": {"mean": 4.212, "standard_error": 0.023, "cells": 6}, "youngs_modulus_gpa": {"mean": 11.558, "standard_error": 0.553, "cells": 6}, "refractive_index": {"mean": 2.702, "standard_error": 0.011, "cells": 4}, "static_dielectric_constant": {"mean": 8.78, "standard_error": 0.192, "cells": 4}, "tauc_gap_ev": {"mean": 1.449, "standard_error": 0.012, "cells": 4}, "mean_coordination": {"mean": 2.063, "standard_error": 0.003, "cells": 6}, "mean_bond_length_angstrom": {"mean": 2.367, "standard_error": 0.001, "cells": 6}, "formation_energy_ev_per_atom": {"mean": 0.078, "standard_error": 0.002, "cells": 6}, "neighbours": {"As": {"Se": {"number": 3.0, "median_distance_angstrom": 2.426}}, "Se": {"As": {"number": 0.191, "median_distance_angstrom": 2.426}, "Se": {"number": 1.812, "median_distance_angstrom": 2.355}}}, "spectrum": {"note": "Near and below the gap it includes the defect states that so fast a quench leaves.", "photon_energy_ev": [0.4, 0.9, 1.4, 1.9, 2.4, 2.9, 3.4, 3.9, 4.4], "epsilon_2": [0.0, 0.043, 0.482, 1.183, 4.557, 6.921, 7.854, 8.251, 7.876]}, "notes_on_the_results": {"remarks": ["HSE06's highest filled and lowest empty levels at Γ, which may be a defect's, lie 0.76, 1.52, 1.48, 1.70 eV apart in the cells. It puts the six levels on each side of the gap 0.58 eV further apart, on average, than r²SCAN does.", "The cells' own indices are 2.686, 2.681, 2.715, 2.726, and those cells' mean density is 4.236 g/cm³."]}, "run_times": ["melt and quench on a learned NEP in LAMMPS, and an anneal on PET-MAD-S 1.6, 6 runs (100 atoms): 1,048 to 1,594 s each on 4 vCPUs (AMD EPYC).", "r²SCAN+rVV10 relaxation in VASP, 6 runs (100 atoms): 586 to 2,111 s each on 16 vCPUs (AMD EPYC, Intel Xeon).", "r²SCAN response to a field in VASP, 4 runs (100 atoms): 2,051 to 4,631 s each on 16 vCPUs (AMD EPYC).", "r²SCAN+rVV10 force constants in VASP, 4 runs (100 atoms): 501 to 1,090 s each on 16 vCPUs (AMD EPYC, Intel Xeon).", "r²SCAN+rVV10 elastic constants in VASP, 6 runs (100 atoms): 676 to 1,736 s each on 16 vCPUs (AMD EPYC, Intel Xeon).", "HSE06 levels in VASP, 4 runs (100 atoms): 223 to 815 s each on 16 vCPUs (AMD EPYC).", "r²SCAN optical spectrum in VASP, 4 runs (100 atoms): 659 to 745 s each on 16 vCPUs (AMD EPYC)."]}